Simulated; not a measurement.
{"formula": "CsAgB2Cl8", "space_group": "P-3", "property": "relaxed structure and formation energy", "method": {"name": "r²SCAN+rVV10", "program": "dft"}, "notes": ["The hull is built from a list of measured and predicted phases of these elements, in the same method. Most of those were relaxed by a learned potential and then loosely by DFT, which in a few left the potential's cell as it was.", "In our tests the cohesive energies of 22 transition metals missed by 0.4 eV per atom on average, and a compound carries its elements' errors in proportion.", "A label such as Cl1 counts that element's sites, in the structure's order.", "The formation energy is relative to bcc Cs, fcc Ag, α-rhombohedral B and Cl₂ molecules.", "Our list of phases has no other structure of this formula, so none was compared.", "r²SCAN+rVV10 puts Cu's and Ag's filled d levels too high, so such a compound's gap is typically 1 to 2 eV too narrow, and can close."], "values": {"formation_energy_eV_per_atom": -1.318, "energy_above_hull_meV_per_atom": 12, "cohesive_energy_eV_per_atom": 3.57, "band_gap_eV": 4.6, "gap_is_direct": false, "least_direct_gap_eV": 4.7, "density_g_per_cm3": 3.18, "volume_Å3_per_atom": 23.77, "magnetic_order": "none", "dimensions_of_bonding": 3, "is_polar": false, "nearest_neighbours_Å": {"B–Cl": 1.86, "Ag–Cl": 2.77, "Cs–Cl": 3.52}, "neighbours": {"Cs": "12 Cl (6 at 3.52 and 6 at 3.64 Å) [CsCl₁₂ cuboctahedron]", "Ag": "6 Cl at 2.77 Å [AgCl₆ octahedron]", "B": "4 Cl (1 at 1.86 and 3 at 1.87 Å)", "Cl1": "1 B at 1.86 Å and 3 Cs at 3.52 Å", "Cl2": "1 B at 1.87 Å, 1 Ag at 2.77 Å (B–Cl–Ag 126°) and 1 Cs at 3.64 Å"}, "lowest_mixture_of_other_formulas": [{"formula": "CsBCl4", "space_group": "Pnma", "share_of_atoms": 0.5, "formation_energy_eV_per_atom": -1.653, "structure_is_by_analogy": true}, {"formula": "BCl3", "space_group": "P6_3/m", "share_of_atoms": 0.333, "formation_energy_eV_per_atom": -1.172, "structure_is_from": "the Materials Project"}, {"formula": "AgCl", "space_group": "Fm-3m", "share_of_atoms": 0.167, "formation_energy_eV_per_atom": -0.673, "structure_is_from": "the Materials Project"}], "energy_above_that_mixture_meV_per_atom": 12}, "structure": {"cell": {"a": 6.061, "c": 8.968}, "sites": [["Cs", "1a", 0, 0, 0], ["Ag", "1b", 0, 0, 0.5], ["B", "2d", "1/3", "2/3", 0.2527], ["Cl", "2d", "1/3", "2/3", 0.0457], ["Cl", "6g", 0.0328, 0.3853, 0.3195]], "relaxed_in": "r²SCAN+rVV10", "before_relaxation": {"source": "a calculated one from the Alexandria database", "space_group": "P-3", "cell": {"a": 6.224, "c": 9.796}, "sites": [["Cs", "1a", 0, 0, 0], ["Ag", "1b", 0, 0, 0.5], ["B", "2d", "1/3", "2/3", 0.2651], ["Cl", "2d", "1/3", "2/3", 0.0741], ["Cl", "6g", 0.0472, 0.3836, 0.3251]]}}, "notes_on_the_results": {"notes": ["DFT reaches this structure both by itself and after a learned potential has taken the relaxation's first steps. No distortion of lower symmetry was looked for, except any that an order of spins or orbitals brings, so the crystal may be unstable against one.", "Through its 6 Cl, Ag shares corners with 6 B. Through its 4 Cl, B shares corners with 3 Ag. That count leaves out Cs.", "No moments survive from a start with parallel spins.", "The band gap is indirect, from M to Γ. The least direct gap lies at M."], "on_the_method": {"known_error": "On compounds with a large volume per atom in our tests, it missed measured formation enthalpies by 0.06 eV per atom and volumes by 1.7% on average. Its competing phases and elements may have used any of our builds. Put on one zero, their energies agreed within 0.13 meV per atom in nine of ten, but about one magnetic run in fifty ended in another state."}}, "run_times": {"relaxation_and_ground_state": ["The learned potential PET-MAD, first guess at the structure, which DFT may not use (12 atoms): 11 s on 4 vCPUs (AMD EPYC).", "r²SCAN+rVV10 single point, 3 runs (12 atoms): from 7 s (144 k-points) to 9 s (36 k-points, spin-polarised) on 4 vCPUs (AMD EPYC), summing to 24 s.", "r²SCAN+rVV10 relaxation, 2 runs (12 atoms, 6 steps): 9 s (36 k-points) and 10 s (32 k-points) on 16 vCPUs (Intel Xeon).", "r²SCAN+rVV10 relaxation (12 atoms, 24 k-points, 2 steps): 8 s on 4 vCPUs (AMD EPYC).", "r²SCAN+rVV10 single point with band energies (12 atoms, 36 k-points, bands at 38 k-points): 5 s on 16 vCPUs (AMD EPYC).", "r²SCAN+rVV10 single point with band energies (12 atoms, 36 k-points, bands at 19 k-points): 5 s on 4 vCPUs (AMD EPYC).", "Together these used 9.6 vCPU-minutes."]}}